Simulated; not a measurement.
{"formula": "Pt3Ga2Ge", "space_group": "P2_1/m", "property": "electric field gradients and quadrupole couplings", "method": {"name": "r²SCAN", "program": "dft", "known_error": "These runs use's own PAW data, which differ from the ground state's."}, "notes": ["The gradients are for atoms at rest. Vzz is the tensor's principal value of largest size. A coupling is the size of eQVzz/h, for the isotope's tabulated quadrupole moment Q (Stone, IAEA, INDC(NDS)-0833, 2021). A site's number counts its element's sites in the structure's order.", "Spin–orbit coupling is left out, which can move the gradients at and beside Pt. In our tests it moved some heavy elements' by next to nothing, and Bi's in Bi₂Se₃ by over half."], "caution": "Some of these results are doubtful; see the notes after them.", "structure": {"cell": {"a": 6.151, "b": 3.869, "c": 8.226, "beta": 100.39}, "sites": [["Pt", "2e", 0.1124, 0.25, 0.1533], ["Pt", "2e", 0.2964, 0.25, 0.4986], ["Pt", "2e", 0.2709, 0.25, 0.8376], ["Ga", "2e", 0.5416, 0.25, 0.2875], ["Ga", "2e", 0.6911, 0.25, 0.9567], ["Ge", "2e", 0.9286, 0.25, 0.6296]], "relaxed_in": "r²SCAN", "starting_structure": "a calculated one from the Alexandria database"}, "values": {"sites": {"Pt1": {"Vzz_1e21_V_per_m2": -8.5, "asymmetry": 0.84, "Vzz_axis": "at 50° to its shortest bond (to Ga)"}, "Pt2": {"Vzz_1e21_V_per_m2": -10.3, "asymmetry": 0.9, "Vzz_axis": "at 23° to its shortest bond (to Ga)"}, "Pt3": {"Vzz_1e21_V_per_m2": -7.65, "asymmetry": 0.72, "Vzz_axis": "at 72° to its shortest bond (to Ge)"}, "Ga1": {"Vzz_1e21_V_per_m2": 6.51, "asymmetry": 0.68, "isotope": "69Ga", "quadrupole_coupling_size_MHz": 26.9, "highest_NQR_line_MHz": 14.5}, "Ga2": {"Vzz_1e21_V_per_m2": 5.94, "asymmetry": 0.67, "isotope": "69Ga", "quadrupole_coupling_size_MHz": 24.6, "highest_NQR_line_MHz": 13.2}, "Ge": {"Vzz_1e21_V_per_m2": 9.8, "asymmetry": 0.45, "isotope": "73Ge", "quadrupole_coupling_size_MHz": 46.5, "highest_NQR_line_MHz": 7.61}}}, "ground_state": {"method": "r²SCAN", "program": "dft", "energy_above_hull_meV_per_atom": 77, "magnetic_order": "none"}, "notes_on_the_results": {"notes": ["At Pt3, a coarser mesh of k-points changes the gradient by 6%.", "By Löwdin's projections in the DFT code, Pt1's d orbitals hold 9.03 electrons, and dxy + dx²−y² − (dxz + dyz)/2 − dz² is −0.03, with z along the axis of Vzz; Pt2's d orbitals hold 8.96 electrons, and dxy + dx²−y² − (dxz + dyz)/2 − dz² is +0.01, with z along the axis of Vzz; Pt3's d orbitals hold 8.98 electrons, and dxy + dx²−y² − (dxz + dyz)/2 − dz² is +0.01, with z along the axis of Vzz. These counts move charge from anions to cations, so they compare only between sites with like neighbours, and to about 0.03 electron. A positive imbalance makes Vzz more positive, but uneven p orbitals, which aren't counted, often outweigh it.", "The gradient at Pt1, Pt2 and Pt3 is what is left of large parts that cancel.", "At Ga1, Ga2 and Ge, a coarser mesh of k-points may change the gradient by up to a quarter, or by 0.04 × 10²¹ V/m² where it is small.", "We haven't compared a gradient at Pt1, Pt2 and Pt3 with measurement, so the known error doesn't cover it.", "Where the asymmetry is near 1, Vzz's sign and axis say little.", "The remaining notes are on the crystal's structure and ground state.", "The crystal's relaxation moved far from the starting structure."]}, "run_times": {"this_property": ["r²SCAN single point with electric field gradients (12 atoms, 960 k-points): 26 s on 16 vCPUs (Intel Xeon).", "r²SCAN single point with electric field gradients on a coarser k-mesh as a check (12 atoms, 432 k-points): 50 s on 4 vCPUs (Intel Xeon).", "r²SCAN single point (12 atoms, 432 k-points): 38 s on 16 vCPUs (Intel Xeon).", "Together these used 20 vCPU-minutes."]}}